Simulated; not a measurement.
{"formula": "CsRbH2", "space_group": "P4/mmm", "property": "refractive index and optical absorption", "method": {"name": "r²SCAN+rVV10 by independent particles, moved to HSE06's gap, without excitons, local fields, phonons or spin–orbit coupling", "program": "dft", "known_error": "In our tests on 54 crystals with direct gaps over 1.2 eV, it missed the refractive index measured below the gap by 3% on average, while Abbe numbers were about a quarter too high, and absorption near the edge was often only half the measured."}, "notes": ["The onsets share the error of HSE06's gap. In our tests on 150 semiconductors to which it gave 1 to 4 eV, HSE06 missed the measured gap by 0.3 eV on average, and was up to about 1 eV too narrow in ionic ones.", "The remaining notes are on the crystal's structure and ground state.", "The gap in r²SCAN+rVV10 is typically 20 to 30% too narrow, by our tests."], "structure": {"cell": {"a": 4.344, "c": 6.153}, "sites": [["Cs", "1a", 0, 0, 0], ["Rb", "1d", 0.5, 0.5, 0.5], ["H", "1b", 0, 0, 0.5], ["H", "1c", 0.5, 0.5, 0]], "relaxed_in": "r²SCAN+rVV10", "starting_structure": "a calculated one from the Open Quantum Materials Database"}, "values": {"refractive_index_at_long_wavelengths": 1.66, "electronic_permittivity": 2.75, "refractive_index_at_589_nm": 1.72, "refractive_index_at_589_nm_by_polarisation": {"across c": 1.72, "along c": 1.71}, "birefringence_at_long_wavelengths": 0.004, "birefringence_at_589_nm": 0.003, "abbe_number": 15, "onset_of_direct_absorption_at_1_per_μm_eV": 3.23, "onset_above_band_gap_eV": 0.18, "onset_of_direct_absorption_at_10_per_μm_eV": 4.03, "direct_absorption_at_589_nm_per_μm": 0, "efficiency_of_an_ideal_solar_cell_0.5_μm_thick_by_direct_absorption_percent": 2.9}, "ground_state": {"method": "r²SCAN+rVV10", "program": "dft", "energy_above_hull_meV_per_atom": 17, "magnetic_order": "none"}, "notes_on_the_results": {"notes": ["Every transition is moved up by 0.68 eV, which makes the least direct gap 3.05 eV, as in HSE06. That is also its band gap.", "The transition across r²SCAN+rVV10's least direct gap, at R, is weak: its Kane energy 2|p|²/m is 0.36 eV, as a mean over polarisations (0.00 across c and 1.1 along c). The first transition at that point whose mean Kane energy is 1 eV or more lies 0.67 eV higher.", "Some polarisation reaches 1 per μm at 3.07 eV, and at 3.34 eV all of them do, a spread of 0.27 eV. By axis, it is first reached at 3.34 eV across c and 3.07 eV along c.", "Up to 10 eV, the mean ε₂, smoothed by 0.1 eV, has peaks of 1.7 at 4.8 eV, 3.3 at 6.6 eV, 2.9 at 7.7 eV and 1.3 at 9.1 eV.", "Sunlight (AM1.5G) offers 1.6 mA/cm² above the band gap of 3.05 eV, of which a film 500 nm thick on a mirror, with no reflection at its front, absorbs 1.2. With only the radiative loss of a perfect absorber with that gap, a film's efficiency would be 2.9%."]}, "run_times": {"this_property": ["HSE06 single point with band energies (4 atoms, 72 k-points, bands at 2 k-points): 6 s on 16 vCPUs (Intel Xeon).", "r²SCAN+rVV10 single point with independent-particle optics (4 atoms, 150 k-points, 75-point k-mesh for the optics, 32 bands, k·p interpolation between the k-points): 18 s on 4 vCPUs (Intel Xeon).", "r²SCAN+rVV10 single point with independent-particle optics (4 atoms, 150 k-points, 1 k-point for the optics, 9 empty bands): 12 s on 4 vCPUs (Intel Xeon).", "Together these used 3.6 vCPU-minutes."]}}